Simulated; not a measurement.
{"formula": "Ca3Zn(SeO3)4", "space_group": "I4_1/a", "property": "orbital make-up of the electronic states", "method": {"name": "r²SCAN, with Löwdin's projections of the states", "program": "our DFT code", "known_error": "In our tests on 61 crystals, our DFT code and VASP agreed within 0.05 eV on a centre and 1 point on a share nine times in ten, but another choice of orbitals often changes a share by 10 to 60% of itself, and typically moves a centre by 0.1 eV, or by 0.3 for an early metal's d and 0.7 for a metal's p."}, "notes": ["Our DFT code projects the states on free atoms' orbitals, made orthogonal by Löwdin's method, and our own script averages over energy, so counts and shares are approximate.", "A shell's centre is the mean energy of the middle 80% of its filled states, over all its element's atoms, and its marks are the means around their 10% and 90% points. Its count includes its share of the bonds, so a formally empty shell has one too.", "What a shell has below the lowest energy that is counted, as in the 2s bands of N, O and F, is left out, so its count can be short.", "In our tests against measurement (in arXiv:1505.05245 and arXiv:2007.11150), r²SCAN put the d states of Zn and Cd 1.6 to 3.2 eV too high.", "Energies are from the valence-band top, and states are counted down to −12 eV, or −17 for Zn 3d. A shell may have gaps between its marks, so its centre is a mean and needn't be a level. Weight in a distant band can pull a mark far out, and the centre too.", "The shares of the highest filled and the lowest empty state are means over any states that are degenerate with them. Those within 0.3 eV can differ, since a flatter band nearby can outweigh that state.", "The rest of the states lies in shells that aren't named, such as most elements' outer s, or in no orbital, as between the atoms. Most metals' empty p shells aren't projected on, so their neighbours' counts and shares take in part of that weight.", "The empty d shell of Ca is projected on for the shares, and not for the counts.", "The d shell of Ca is wide enough to take in part of the neighbours' states, so its weight in the filled states can be too high.", "These states are calculated without spin–orbit coupling, which would split Se 4p.", "The remaining notes are on the crystal's structure and ground state.", "The gap in r²SCAN is typically 20 to 30% too narrow, by our tests."], "structure": {"origin_choice": 2, "cell": {"a": 7.559, "c": 22.613}, "sites": [["Ca", "4a", 0, 0.25, 0.125], ["Ca", "8e", 0, 0.25, 0.3006], ["Zn", "4b", 0, 0.25, 0.625], ["Se", "16f", 0.1673, 0.0699, 0.4413], ["O", "16f", 0.0833, 0.4454, 0.8753], ["O", "16f", 0.0974, 0.0623, 0.6751], ["O", "16f", 0.129, 0.3959, 0.0306]], "relaxed_in": "r²SCAN", "starting_structure": "a guess, made by putting other elements into another crystal's structure, and relaxing or resizing it with learned potentials"}, "values": {"filled_shells": {"Zn 3d": {"electrons_per_atom": 9.9, "centre_eV": -4.27, "lower_mark_eV": -5.6, "upper_mark_eV": -2.1}, "Se 4p": {"electrons_per_atom": 2.1, "centre_eV": -4.56, "lower_mark_eV": -6.2, "upper_mark_eV": -1.0}, "O 2p": {"electrons_per_atom": 5.0, "centre_eV": -2.33, "lower_mark_eV": -5.6, "upper_mark_eV": -0.5}}, "shares_within_0.3_eV_of_the_valence_band_top_percent": {"O 2p": 75, "Se 4p": 11, "Ca 3d": 2, "Zn 3d": 1, "the rest": 11}, "shares_within_0.3_eV_of_the_conduction_band_bottom_percent": {"Se 4p": 44, "O 2p": 23, "Ca 3d": 5, "the rest": 28}, "shares_of_the_highest_filled_state_percent": {"O 2p": 74, "Se 4p": 11, "Ca 3d": 1, "Zn 3d": 1, "the rest": 12}, "shares_of_the_lowest_empty_state_percent": {"Se 4p": 35, "O 2p": 24, "Ca 3d": 7, "the rest": 34}}, "ground_state": {"method": "r²SCAN", "program": "our DFT code", "energy_above_hull_meV_per_atom": 0, "magnetic_order": "none"}, "run_times": {"this_property": ["Our DFT code, r²SCAN single point with density of states, 2 runs (40 atoms, 4×4×4 k-mesh, 8×8×8 k-mesh for the density of states): 92 s to 1.8 min each on 16 vCPUs (AMD EPYC).", "Of these, the runs added for the analysis of the shells (methods run: r²SCAN) used 25 vCPU-minutes.", "Of these, the runs added for the analysis of the band edges (methods run: r²SCAN) used 29 vCPU-minutes.", "A calculation may also rest on runs that weren't added for it."]}}